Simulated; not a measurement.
{"formula": "Sm4GaSbS9", "space_group": "Aea2", "property": "relaxed structure and ground state", "method": {"name": "vdW-DF3-opt2", "program": "VASP 6.6.1", "in_general": "The crystal is relaxed with density functional theory in VASP, a plane-wave PAW code, using vdW-DF3-opt2, a nonlocal van der Waals functional, with spin. DFT starts from a learned potential's guess (PET-MAD or PET-OMat) where that lies near the starting structure, and from the starting structure too where the guess goes far. A few collinear magnetic orders are tried wherever a moment survives, and the relaxation keeps the starting symmetry unless such an order lowers it. All this is at 0 K, for perfectly ordered crystals, without zero-point energy, spin–orbit coupling or a Hubbard U. VASP gives the energies, forces and stresses, and our own optimiser moves the atoms and the cell, with the stress corrected for the finite cutoff.", "caveats": ["Sm's empty 4f level may really lie below the conduction band, and narrow the gap.", "Holding 4f in the core can leave false steps in formation energy against La and Lu, which keep it in the valence. We haven't measured them in vdW-DF3-opt2. A frozen 4f shell overstates the lanthanides' contraction. In our r²SCAN tests against measured cells, insulators' volumes were typically 2% too large with Pr or Nd and 1 to 2% too small with Dy to Tm, against 0.5% too large with Y, La or Lu.", "Our PAW files hold the 4f electrons of Sm in the core, as those of a trivalent ion, so its 4f moments and levels are left out unless a method treats that shell by name."]}, "notes": ["Sm is calculated as trivalent, with its 4f electrons held in the core, so their moment and levels are left out."], "values": {"volume_Å3_per_atom": 22.47, "density_g_per_cm3": 5.33, "formation_energy_eV_per_atom": -1.661, "band_gap_eV": 2.09, "least_direct_gap_eV": 2.14, "magnetic_order_without_4f_moments": "none"}, "structure": {"cell": {"a": 13.64, "b": 13.948, "c": 14.169}, "sites": [["Sm", "8b", 0.1019, 0.1732, 0], ["Sm", "8b", 0.103, 0.1101, 0.4473], ["Sm", "8b", 0.1814, 0.1662, 0.7174], ["Sm", "8b", 0.1838, 0.3911, 0.4899], ["Ga", "8b", 0.0922, 0.3957, 0.2271], ["Sb", "8b", 0.1132, 0.4191, 0.759], ["S", "4a", 0, 0, 0.0064], ["S", "4a", 0, 0, 0.6338], ["S", "8b", 0.0062, 0.1965, 0.822], ["S", "8b", 0.0667, 0.2523, 0.5762], ["S", "8b", 0.0809, 0.0943, 0.2483], ["S", "8b", 0.1008, 0.4078, 0.9341], ["S", "8b", 0.1912, 0.3029, 0.1318], ["S", "8b", 0.1985, 0.4893, 0.315], ["S", "8b", 0.2443, 0.2346, 0.3835], ["S", "8b", 0.2489, 0.0571, 0.0703]], "relaxed_in": "vdW-DF3-opt2", "starting_structure": "a measured one from the Crystallography Open Database", "before_relaxation": {"space_group": "Aea2", "cell": {"a": 13.64, "b": 13.983, "c": 14.166}, "sites": [["Sm", "8b", 0.101, 0.1722, 0], ["Sm", "8b", 0.1038, 0.1119, 0.4441], ["Sm", "8b", 0.1811, 0.1655, 0.7157], ["Sm", "8b", 0.1855, 0.391, 0.4881], ["Ga", "8b", 0.0925, 0.395, 0.2263], ["Sb", "8b", 0.1131, 0.421, 0.7585], ["S", "4a", 0, 0, 0.0058], ["S", "4a", 0, 0, 0.6374], ["S", "8b", 0.0054, 0.195, 0.8206], ["S", "8b", 0.068, 0.2527, 0.5737], ["S", "8b", 0.0819, 0.0933, 0.2454], ["S", "8b", 0.0998, 0.4109, 0.9306], ["S", "8b", 0.1901, 0.3033, 0.1315], ["S", "8b", 0.1982, 0.4878, 0.3125], ["S", "8b", 0.2464, 0.2344, 0.3826], ["S", "8b", 0.2498, 0.0571, 0.0682]]}}, "measured": ["Measured at an unlisted temperature: a = 13.640 Å, b = 13.983 Å and c = 14.166 Å (Chen et al., Journal of the American Chemical Society, 2011; COD 4105840). The relaxed volume is 0.2% smaller. In the measured cell, the relaxed fractional coordinates put every atom within 0.08 Å of its measured place."], "notes_on_the_results": {"notes": ["Relaxed Sm₄GaSbS₉: space group Aea2, 60 atoms in the primitive cell, 22.47 Å³ per atom, 5.33 g/cm³", "Neighbours: Sm1 has 7 S (6 at 2.74 to 2.87 and 1 at 3.40 Å) [1 more S at 3.70 Å]. Sm2 and Sm3 have 8 S (6 at 2.73 to 2.85 and 2 at 3.36 to 3.59 Å) [more S from 3.70 Å]. Sm4 has 8 S (7 at 2.73 to 3.05 and 1 at 3.72 Å). Ga has 4 S (1 at 2.29, 2 at 2.31 and 1 at 2.33 Å) [GaS₄ tetrahedron, angles 105 to 112°]. Sb has 4 S (2 at 2.49, 1 at 2.66 and 1 at 2.86 Å) [SbS₄, all to one side, with angles of 79 to 159°]. S1 has 4 Sm (2 at 2.79 and 2 at 2.94 Å). S2 has 2 Ga at 2.33 Å (111° apart) and 4 Sm (2 at 3.36 and 2 at 3.59 Å). S3 has 1 Ga at 2.29 Å and 4 Sm (2 at 2.84 to 2.86 and 2 at 3.56 to 3.72 Å). S4, S9 and S10 have 4 Sm at 2.73 to 2.81 Å. S5 has 2 Sb at 2.49 and 2.66 Å and 2 Sm at 2.84 and 3.42 Å. S6 has 1 Sb at 2.49 Å and 4 Sm at 2.80 to 3.40 Å. S7 has 1 Ga at 2.31 Å and 3 Sm (1 at 2.85, 1 at 2.87 and 1 at 2.91 Å). S8 has 1 Ga at 2.31 Å, 2 Sm at 2.84 Å and 1 Sb at 2.86 Å. The shortest Sm–Sb distance is 3.69 Å, Sb–Sb 3.83 Å, Sm–Ga 3.83 Å and Ga–Ga 3.85 Å.", "Formation energy: −1.661 eV per atom, from rhombohedral Sm (space group R-3m), α-Ga (space group Cmce), rhombohedral Sb (space group R-3m) and orthorhombic S₈ (space group Fddd).", "Holding 4f in the core can leave false steps in formation energy against La and Lu, which keep it in the valence. We haven't measured them in vdW-DF3-opt2. A frozen 4f shell overstates the lanthanides' contraction. In our r²SCAN tests against measured cells, insulators' volumes were typically 2% too large with Pr or Nd and 1 to 2% too small with Dy to Tm, against 0.5% too large with Y, La or Lu. Sm's empty 4f level may really lie below the conduction band, and narrow the gap.", "Magnetism: no moments survive from a start with parallel spins. Sm's 4f moment is left out, since its 4f electrons are held in the core.", "Band gap (vdW-DF3-opt2): 2.09 eV, indirect, from a point near k = (0.3, 0, 0.04) to the zone-boundary point k = (0, 0, 1). The least direct gap is 2.14 eV, at a point near k = (0.27, 0, 0). Here k is in the reciprocal axes of the conventional cell."]}, "run_times": {"this_calculation": ["The learned potential PET-OMat, first guess at the structure, which DFT may not use (60 atoms): 10 s on 4 vCPUs (AMD EPYC).", "VASP, vdW-DF3-opt2 single point, 2 runs (60 atoms): 7.7 min (4 k-points, spin-polarised, light settings) and 12 min (3×3×3 k-mesh) on 32 vCPUs (AMD EPYC).", "The learned potential PET-OMat, finite-difference Hessian to precondition DFT's relaxation (60 atoms): 18 s on 4 vCPUs (AMD EPYC).", "VASP, vdW-DF3-opt2 relaxation (60 atoms, 4 k-points, 4 steps): 18 min on 32 vCPUs (AMD EPYC).", "VASP, vdW-DF3-opt2 single point with band energies (60 atoms, 8 k-points, bands at 113 k-points): 1.8 h on 32 vCPUs (AMD EPYC).", "Together these used 77 vCPU-hours."]}}